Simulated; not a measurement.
{"material": "Zr2Ni3Si4", "space_group": "Cmce (64)", "method": "Plane-wave PAW DFT in our DFT code, on a perfect, fully ordered crystal, which may really be disordered, or stable only at another pressure or temperature. The main method, r²SCAN, relaxed it at 0 K within its space group, and searched its primitive cell for a lower electronic or magnetic state. Its Fermi surface is in r²SCAN, PBEsol, LAK (the meta-GGA of Lebeda, Aschebrock and Kümmel), HSE06 and r²SCAN with spin–orbit coupling, all from that structure and any moments, with no further search. Spin–orbit coupling is left out unless it's named. The interpolated bands were cut into sheets at a row of energies, for a thermal mean at 295 K, and Chambers's formula was summed over the electrons' semiclassical orbits on them, without magnetic breakdown. Except in any section on phonons, the scattering isn't calculated. Every state is assumed to have either the same mean free path λ or the same relaxation time, whose size then cancels from the weak-field Hall coefficient. In r²SCAN with spin–orbit coupling the sheets are the program's coarser ones, since the run with the usual ones failed. The Hall tensors for assumed scattering in r²SCAN with spin–orbit coupling, at 295 K, and any bands' parts of them, come instead from further runs, in which our own code summed the weak-field limit of Chambers's formula over the sheets' triangles, with no orbits. Those sheets were cut at the usual accuracy, though in r²SCAN with spin–orbit coupling without the program's optional refinement.", "definitions": "The Hall tensor R is that of E = (R B) × J, and is negative for electrons. Its mean is a third of its trace. The Hall density is 1/|eR|, from that mean, and counts the carriers only for a single round pocket. ρλ is the resistivity times an equal path, and its mean is that of the mean conductivity. The Hall mobility is the size of the mean R over the mean resistivity, so in an anisotropic metal it mixes directions. It's left out where the anisotropy is extreme, or puts it above the mobility for every choice of axes. The ballistic conductance is per area of the named plane. x lies along a, y in the plane of a and b, and z at right angles to both.", "tests": "Our tests, as shares of a Hall tensor's largest component (or of 0.5e-10 m³/C, if that is more), for assumed scattering: in the main method, finer meshes and sheets moved about 4,000 metals' tensors at 0 K by a median 0.3%, about one in 100 by over 10%, and the worst by 56%. Our own sum over the triangles stands in for the orbits where the usual sheets failed, where ρλ differs over tenfold between directions, or where the tensors at 0 and 295 K lie very far apart. In PBEsol, VASP with BoltzTraP2 repeated 131 cells of up to 8 atoms within a median 2.5% for equal paths and 5% for equal times, though a tenth were over about 20% off, and the worst 73%. The finer settings moved the mean transverse magnetoresistance at 100 T nm by a median 0.3% of itself and up to 20%, where it's over 0.001%. HSE06's k-mesh is twice as coarse as the others', and neither it nor the phonons' meshes were tested.", "lab_check": "Our Hall coefficients missed their lab check, which was fixed beforehand for equal paths. In 15 nonmagnetic compounds at room temperature, two of them silicides and none an aluminide, the main method's differed from the measured ones by a median 59%, with one sign wrong, and 5 of 14 elements' signs were wrong too. For equal times the compounds' differed by 57%, with no sign wrong. With the phonons' own scattering they differed by 39%, with no sign wrong, in the 14 that gave a value. Most of the measurements are of films or were read off figures, and three doubtful ones were left out. Other studies of three of our worst misses, which we looked for only afterwards, differ from those used by up to tenfold and lie nearer to ours, so these figures may overstate our errors up to twofold.", "doubts": ["Some of these results are doubtful; see the notes after them."], "with_the_phonons'_scattering": "Its phonons weren't calculated, so its stability is unchecked too.", "Hall_coefficient_at_295_K_for_assumed_scattering_1e-10_m3_C": {"r²SCAN": {"equal_mean_free_paths": {"field along a": 7.54, "field along b": 2.42, "field along c": -0.746, "mean": 3.07}, "equal_relaxation_times": {"field along a": 15.3, "field along b": 3.25, "field along c": 1.14, "mean": 6.57}}, "PBEsol": {"equal_mean_free_paths": {"field along a": 6.6, "field along b": 2.36, "field along c": -0.758, "mean": 2.73}, "equal_relaxation_times": {"field along a": 14.6, "field along b": 3.07, "field along c": 0.941, "mean": 6.21}}, "LAK": {"equal_mean_free_paths": {"field along a": 8.32, "field along b": 2.53, "field along c": -0.813, "mean": 3.35}, "equal_relaxation_times": {"field along a": 15.8, "field along b": 3.58, "field along c": 1.32, "mean": 6.9}}, "HSE06": {"equal_mean_free_paths": {"field along a": 9.72, "field along b": 2.2, "field along c": -0.141, "mean": 3.92}, "equal_relaxation_times": {"field along a": 15.2, "field along b": 2.65, "field along c": 1.31, "mean": 6.38}}, "r²SCAN with spin–orbit coupling": {"equal_mean_free_paths": {"field along a": 7.73, "field along b": 2.41, "field along c": -0.853, "mean": 3.1}, "equal_relaxation_times": {"field along a": 15.4, "field along b": 3.23, "field along c": 0.964, "mean": 6.53}}}, "its_mean_for_equal_paths": {"sign": "All 5 methods with a value have it positive, though they share that assumption.", "range_across_methods_1e-10_m3_C": 1.19, "as_percent_of_their_mean_size": 37.0}, "from_that_mean": {"r²SCAN": {"sign": "as of holes", "Hall_density_1e22_per_cm3": 2.03, "Hall_density_per_atom": 0.275, "Hall_mobility_for_each_nm_of_path_cm2_V_s": 1.48}, "PBEsol": {"sign": "as of holes", "Hall_density_1e22_per_cm3": 2.28, "Hall_density_per_atom": 0.309, "Hall_mobility_for_each_nm_of_path_cm2_V_s": 1.33}, "LAK": {"sign": "as of holes", "Hall_density_1e22_per_cm3": 1.87, "Hall_density_per_atom": 0.252, "Hall_mobility_for_each_nm_of_path_cm2_V_s": 1.59}, "HSE06": {"sign": "as of holes", "Hall_density_1e22_per_cm3": 1.59, "Hall_density_per_atom": 0.215, "Hall_mobility_for_each_nm_of_path_cm2_V_s": 1.91}, "r²SCAN with spin–orbit coupling": {"sign": "as of holes", "Hall_density_1e22_per_cm3": 2.01, "Hall_density_per_atom": 0.272, "Hall_mobility_for_each_nm_of_path_cm2_V_s": 1.49}}, "by_band_in_r²SCAN_for_equal_paths": {"about": "The bands near the Fermi level, upwards in energy, but for those with next to no part. Two that a screw axis sticks together on a face of the zone count as one.", "bands": [{"percent_of_the_conductivity": 0.5, "part_of_the_mean_Hall_coefficient_1e-10_m3_C": 0.474}, {"percent_of_the_conductivity": 52.3, "part_of_the_mean_Hall_coefficient_1e-10_m3_C": 4.18}, {"percent_of_the_conductivity": 47.1, "part_of_the_mean_Hall_coefficient_1e-10_m3_C": -1.58}]}, "magnetoresistance": {"about": "The rise of the resistivity in a field, in % and to no finer than 0.001, for equal paths. It depends only on the field times the path. A mean is over fields and currents along x, y and z. These values have no lab check.", "transverse_mean": {"r²SCAN": {"100 T nm": 2.0, "1000 T nm": 51.0}, "PBEsol": {"100 T nm": 2.0, "1000 T nm": 53.0}, "LAK": {"100 T nm": 2.0, "1000 T nm": 50.0}, "HSE06": {"100 T nm": 1.7, "1000 T nm": 47.0}, "r²SCAN with spin–orbit coupling": {"100 T nm": 1.9, "1000 T nm": 53.0}}, "longitudinal_mean": {"r²SCAN": {"100 T nm": 0.78, "1000 T nm": 18.0}, "PBEsol": {"100 T nm": 0.81, "1000 T nm": 18.0}, "LAK": {"100 T nm": 0.77, "1000 T nm": 17.0}, "HSE06": {"100 T nm": 0.7, "1000 T nm": 15.0}, "r²SCAN with spin–orbit coupling": {"100 T nm": 0.72, "1000 T nm": 17.0}}, "in_r²SCAN_at_100_T_nm": {"field along x": {"current along x": 0.46, "current along y": 3.1, "current along z": 0.7}, "field along y": {"current along x": 1.5, "current along y": 1.4, "current along z": 1.7}, "field along z": {"current along x": 1.3, "current along y": 3.4, "current along z": 0.49}}}, "Fermi_surface": {"r²SCAN": {"rho_lambda_1e-16_ohm_m2": {"along a": 14.9, "along b": 37.2, "along c": 19.6, "mean": 20.7}, "mean_speed_1e5_m_s": 4.02, "ballistic_conductance_1e15_S_m2": {"(001)": 0.377, "(100)": 0.437, "(010)": 0.244, "(110)": 0.427, "(101)": 0.417, "(011)": 0.359, "(111)": 0.409}}, "PBEsol": {"rho_lambda_1e-16_ohm_m2": {"along a": 15.0, "along b": 35.5, "along c": 19.7, "mean": 20.6}, "mean_speed_1e5_m_s": 3.7, "ballistic_conductance_1e15_S_m2": {"(001)": 0.376, "(100)": 0.436, "(010)": 0.251, "(110)": 0.426, "(101)": 0.417, "(011)": 0.36, "(111)": 0.409}}, "LAK": {"rho_lambda_1e-16_ohm_m2": {"along a": 15.0, "along b": 38.8, "along c": 19.8, "mean": 21.0}, "mean_speed_1e5_m_s": 4.06, "ballistic_conductance_1e15_S_m2": {"(001)": 0.373, "(100)": 0.436, "(010)": 0.236, "(110)": 0.424, "(101)": 0.413, "(011)": 0.355, "(111)": 0.405}}, "HSE06": {"rho_lambda_1e-16_ohm_m2": {"along a": 15.0, "along b": 39.5, "along c": 18.5, "mean": 20.5}, "mean_speed_1e5_m_s": 5.33, "ballistic_conductance_1e15_S_m2": {"(001)": 0.394, "(100)": 0.436, "(010)": 0.235, "(110)": 0.426, "(101)": 0.424, "(011)": 0.372, "(111)": 0.414}}, "r²SCAN with spin–orbit coupling": {"rho_lambda_1e-16_ohm_m2": {"along a": 14.9, "along b": 37.5, "along c": 19.7, "mean": 20.8}, "mean_speed_1e5_m_s": 3.99, "ballistic_conductance_1e15_S_m2": {"(001)": 0.373, "(100)": 0.436, "(010)": 0.242, "(110)": 0.426, "(101)": 0.417, "(011)": 0.356, "(111)": 0.408}}}, "at_0_K": {"Hall_coefficient_1e-10_m3_C": {"r²SCAN": {"equal_mean_free_paths": {"field along a": 6.37, "field along b": 2.37, "field along c": -1.57, "mean": 2.39}, "equal_relaxation_times": {"field along a": 15.0, "field along b": 3.34, "field along c": 0.643, "mean": 6.34}}}, "largest_change_of_a_component_with_finer_meshes_and_sheets_in_r²SCAN": {"equal_mean_free_paths": {"1e-10_m3_C": 0.012, "percent_of_the_largest_component": 0.2}, "equal_relaxation_times": {"1e-10_m3_C": 0.028, "percent_of_the_largest_component": 0.2}}}, "copper_calculated_likewise": {"Hall_coefficient_at_295_K_1e-10_m3_C": {"with_the_phonons'_scattering": {"r²SCAN": -0.399, "PBEsol": -0.389, "RPBE": -0.477}, "equal_mean_free_paths": {"r²SCAN": -0.357, "PBEsol": -0.358, "LAK": -0.35, "HSE06": -0.375}, "equal_relaxation_times": {"r²SCAN": -0.452, "PBEsol": -0.453, "LAK": -0.444, "HSE06": -0.472}}, "transverse_magnetoresistance_at_100_T_nm_percent": {"r²SCAN": 0.027, "PBEsol": 0.027, "LAK": 0.027, "HSE06": 0.028}}, "structure_in_r²SCAN": {"conventional_cell": {"lengths_A": [5.1795, 13.6996, 6.8614], "angles_deg": [90.0, 90.0, 90.0]}, "primitive_vectors_A": [[2.5897, -6.8498, 0.0], [2.5897, 6.8498, 0.0], [0.0, 0.0, 6.8614]], "fractional_sites": [["Zr", 0.8955, 0.1045, 0.4017], ["Zr", 0.6045, 0.3955, 0.9017], ["Zr", 0.3955, 0.6045, 0.0983], ["Zr", 0.1045, 0.8955, 0.5983], ["Ni", 0.0, 0.0, 0.0], ["Ni", 0.5, 0.5, 0.5], ["Ni", 0.9779, 0.5221, 0.25], ["Ni", 0.5221, 0.9779, 0.75], ["Ni", 0.0221, 0.4779, 0.75], ["Ni", 0.4779, 0.0221, 0.25], ["Si", 0.8119, 0.6881, 0.25], ["Si", 0.6881, 0.8119, 0.75], ["Si", 0.1881, 0.3119, 0.75], ["Si", 0.3119, 0.1881, 0.25], ["Si", 0.8178, 0.1822, 0.0216], ["Si", 0.6822, 0.3178, 0.5216], ["Si", 0.3178, 0.6822, 0.4784], ["Si", 0.1822, 0.8178, 0.9784]]}, "notes_on_the_results": {"doubts": ["In HSE06 the program warned of a possible lower state, with a gap or unpaired spins, though true metals can get that warning too. None was searched for.", "For a field along at least one axis, the Hall coefficient's sign depends on the scattering.", "In r²SCAN its ρλ differs 2.5-fold between directions, so a polycrystal's Hall coefficient can lie far from this mean."]}, "run_times": ["r²SCAN relaxation of the crystal, with a search for lower electronic states, in our DFT code (18 atoms): 627 s on 32 vCPUs (AMD EPYC 9755).", "r²SCAN Fermi sheets at 295 K, with their orbits in a magnetic field, in our DFT code (18 atoms): 1,099 s on 16 vCPUs (Intel Xeon).", "r²SCAN Fermi sheets at 0 K, with their orbits in a magnetic field, in our DFT code, 2 runs (18 atoms): 66 to 184 s each on 16 vCPUs (AMD EPYC, Intel Xeon).", "PBEsol Fermi sheets at 295 K, with their orbits in a magnetic field, in our DFT code (18 atoms): 339 s on 16 vCPUs (AMD EPYC).", "LAK Fermi sheets at 295 K, with their orbits in a magnetic field, in our DFT code (18 atoms): 375 s on 16 vCPUs (AMD EPYC).", "HSE06 Fermi sheets at 295 K, with their orbits in a magnetic field, in our DFT code (18 atoms): 1,008 s on 16 vCPUs (AMD EPYC 9755).", "r²SCAN with spin–orbit coupling Fermi sheets at 295 K, with their orbits in a magnetic field, in our DFT code, in which at least one calculation stopped for want of memory: 814 s on 16 vCPUs (AMD EPYC 9755).", "r²SCAN with spin–orbit coupling Fermi sheets at 295 K, with their orbits in a magnetic field, in our DFT code (18 atoms): 132 s on 16 vCPUs (AMD EPYC).", "r²SCAN with spin–orbit coupling Fermi sheets at 295 K, for the sum over their triangles, in our DFT code (18 atoms): 394 s on 16 vCPUs (AMD EPYC)."]}